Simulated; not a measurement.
{"series": "the N 1s line of N that is bonded to three Ga and one Si at an interface, from that of the Al₀.₂₅Ga₀.₇₅N there, by the stack", "what_changes": "the stack, and the atom's own place and strain", "about": "These values are gathered from the members' own records, and the series may have further members that aren't given here. A pair of members is compared in the methods that have both. The methods disagree on it if two put it in opposite orders, each by more than any stated margin, and it's otherwise too close to tell if one is within that margin. Signs are counted likewise. A percentage is null where the mean size is within the margin. Agreement between methods doesn't show that they're right.", "quantities": [{"quantity": "its shift, in eV", "methods_and_checks": ["XPS binding energies by ΔSCF in VASP 6.6.1, with plane waves to 420 eV and PAW potentials, in the screened hybrid HSE06, the meta-GGA r²SCAN and the GGA PBEsol, each self-consistent. A binding energy is the total energy with one core electron taken from one atom, less the ground state's, with the atoms held. The valence electrons relax about the hole. The hole is spherical and has no spin, and the other core electrons are frozen, so there are no multiplets, spin–orbit splittings, satellites or widths. The structures were relaxed beforehand in our DFT code's HSE06. The runs have the one k-point (¼, ¼, ¼). The electron leaves the cell, and the hole's periodic images are removed by this study's own solution of Komsa and Pasquarello's model, with the layers' calculated optical permittivities. That leaves a lone hole at its nearest interface, with the thick layer on each side going on for ever, and with any layer of under 8.5 Å between them as it is. No layer has free carriers. Each binding energy is calculated as a difference from the same line in a gas, and put on an absolute scale by the measured N 1s at 405.56 eV in NH₃ (as given in Huang, J. Chem. Theory Comput., 20, 7990, 2024). A shift uses no measured value. The valence edge of Al₀.₂₅Ga₀.₇₅N is its bulk's, at the layer's middle in the clean stack, in each functional's own bands, and a crystal's includes spin–orbit coupling. Its distance from this cell's last filled level is our DFT code's, with r²SCAN's for PBEsol. A measurement from the Fermi level is higher by that level's height over the edge. Against measurements, this study's HSE06 values (r²SCAN's at metals) were off on average by 0.32 eV (28.4%) in 55 shifts of atoms at interfaces or defects (with the right sign in 50 of the 51 of 0.3 eV or more), 0.33 eV (12.1%) in 16 shifts between layers (with the right sign in 16 of the 16 of 0.3 eV or more) and 0.42 eV (42% of a typical shift of 1 eV) in 38 lines counted from another element's or from a metal's Fermi level. Our marks are 25% with nine right signs in ten for each of the first two groups, and 0.5 eV for the third. By those, the first misses. Without GeO₂'s values, whose miss led us to change Ge's PAW file, the first group was 0.29 eV (26.6%) off, and the first misses. 49 more measured values have no calculated one. A measured peak's assignment to a bonding is itself often inferred, and some were measured on another shell, as Ga's and Ge's 3d. As a test of the frozen core, HSE06's shifts between gas molecules were set against all-electron ΔSCF in PySCF: N 1s was, on average over 5 shifts, 0.07 eV (2%) off. Each value is one atom's, in one small model, and atoms of one bonding differ by a few tenths of an eV in a glass. The core is frozen but for the hole."], "members": [{"member": "N10 in a stack of SiO₂ on the polar faces of Al₀.₂₅Ga₀.₇₅N, 0.7 Å into the Al₀.₂₅Ga₀.₇₅N from interface 2", "HSE06": 0.37, "r²SCAN": 0.37, "PBEsol": 0.37}, {"member": "N12 in a stack of Si₃N₄ on the polar faces of Al₀.₂₅Ga₀.₇₅N, 0.8 Å into the Al₀.₂₅Ga₀.₇₅N from interface 2", "HSE06": 0.62, "r²SCAN": 0.6, "PBEsol": 0.59}], "agreement": {"margin": 0.1, "all methods": {"on_each_member's_sign": {"agree": 2, "disagree": 0}, "on_each_pair's_order": {"agree": 1, "disagree": 0}}, "r²SCAN against HSE06": {"on_each_member's_sign": {"agree": 2, "disagree": 0}, "on_each_pair's_order": {"agree": 1, "disagree": 0}, "mean_difference": -0.01, "mean_absolute_difference_as_percent_of_the_mean_size": 2.0, "mean_absolute_difference_in_changes_between_members_as_percent_of_their_mean_size": 8.0}, "PBEsol against HSE06": {"on_each_member's_sign": {"agree": 2, "disagree": 0}, "on_each_pair's_order": {"agree": 1, "disagree": 0}, "mean_difference": -0.015, "mean_absolute_difference_as_percent_of_the_mean_size": 3.0, "mean_absolute_difference_in_changes_between_members_as_percent_of_their_mean_size": 12.0}}}]}